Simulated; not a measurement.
{"formula": "Li3Sc3GeS8", "space_group": "R-3m", "property": "spin–orbit splittings at the band edges", "method": {"name": "r²SCAN with spin–orbit coupling", "program": "dft", "known_error": "In our tests on 11 semiconductors with no atom heavier than tellurium, r²SCAN's split-off energies were typically 5% under the measured ones (in Carrier and Wei, arXiv:cond-mat/0403409), while its gaps are usually too narrow, and its spin splittings have had only one test against measurement (Sakano et al., arXiv:1205.3005)."}, "notes": ["The bands, and so the gap, were made self-consistent with spin–orbit coupling, with no atom moved.", "The crystal has an inversion, which with time reversal keeps every level twofold, so no band's spins are split."], "caution": "The crystal's structure or ground state is in some doubt; see the notes after the results.", "values": {"r²SCAN_gap_without_the_coupling_eV": 0.43, "r²SCAN_gap_with_the_coupling_eV": 0.4, "valence_top_at": "Γ", "conduction_bottom_at": "Γ", "valence_split_off_energy_eV": 0.099, "valence_spin_splitting_meV": 0, "valence_spin_splitting_coefficient_α_eV_Å": 0, "conduction_spin_splitting_meV": 0, "conduction_spin_splitting_coefficient_α_eV_Å": 0}, "structure": {"cell": {"a": 7.313, "c": 18.266}, "sites": [["Li", "9d", 0.5, 0, 0.5], ["Sc", "9e", 0.5, 0, 0], ["Ge", "3a", 0, 0, 0], ["S", "6c", 0, 0, 0.254], ["S", "18h", 0.157, 0.843, 0.077]], "relaxed_in": "r²SCAN", "starting_structure": "a calculated one from the Alexandria database"}, "ground_state": {"method": "r²SCAN", "program": "dft", "energy_above_hull_meV_per_atom": 56, "magnetic_order": "none"}, "notes_on_the_results": {"notes": ["Without the coupling, the valence edge at Γ has three levels within 169 meV. With it, the second pair of levels there lies 53 meV lower than the first, and the third 216 meV lower. That fits one threefold level which the crystal field has split, with a split-off energy of 99 meV, though the levels' orbitals weren't examined.", "Without the coupling, the conduction edge isn't a threefold level that lies clear of the other bands, so it gets no split-off energy.", "The remaining notes are on the crystal's structure and ground state.", "In r²SCAN, a gap as narrow as this crystal's is often half the real one, or less."]}, "run_times": {"this_property": ["r²SCAN+SOC single point with band energies (15 atoms, 4×4×4 k-mesh, with a search for the band edges over many further k-points): 13 s on 16 vCPUs (Intel Xeon)."]}}